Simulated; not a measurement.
{"material": "Pt₃Sn on AlSb(110)", "family": "metallic compounds on III–V and II–VI semiconductors", "design": {"semiconductor": "AlSb", "face": "(110)", "contact": "Pt3Sn"}, "name": "Pt₃Sn on AlSb(110)", "semiconductor": "AlSb", "semiconductor_face": "(110)", "contact": "Pt3Sn", "contact_structure": "relaxed from COD 1523555", "contact_space_group": "Pm-3m", "spin": "none, so any magnetic order is left out", "terminating_element": null, "segregated_element": null, "method": "Periodic cells of alternating semiconductor and contact, each with two interfaces and its own orientation of the contact, which takes the strain. The learned potential PET-MAD chose each cell's endings and arrangement. Our DFT code then relaxed all but the semiconductor's middle in r²SCAN (PAW, 480 eV). A barrier joins r²SCAN's Fermi level to the bulk's HSE06 band edges through the electrostatic potential in that middle, with spin–orbit coupling in the valence edge. It and the interface energy are means of the cell's two interfaces. The interface energy is against the bulk semiconductor and the strained contact, whose strain energy is the learned potential's, at the chemical potentials given, which are in the middle of any range that is left free, and against the pure element for any added atoms. That with no reservoir has each cell at the potentials that favour it least, of those that the two crystals allow. A relaxation has settled once its forces are under 0.12 eV/Å and the next step promises under 0.03 eV, or once they are under 0.35 eV/Å and two steps have gained under 0.03 eV.", "check_against_measurements": {"summary": "This method failed its comparison with measurements on such contacts. Against 47 published barriers of cleanly laid contacts on III–V crystals, nearly all pure metals and two on an antimony-covered face, it was 0.30 eV off (root mean square), and 0.19 eV too low on average. The difference between two contacts on one crystal was 0.22 eV off, which is worse than the 0.17 eV of predicting none, though the difference between two semiconductors under one metal did beat that. These compounds, the ordered alloys and interface energies are unchecked. So these values are this method's, and aren't known to be a real contact's.", "properties": {}}, "notes": ["every interface is clean and at 0 K; the search lets the outer 3 to 4 Å of each crystal mix, which for a reactive metal can take up most or all of the contact, as that may be only 11 Å thick", "the search is short and can miss the lowest arrangement, and the barriers have no image lowering or band bending", "the k-mesh is shifted to leave out the zone's centre, so states at a band's very edge aren't sampled; a negative barrier means that the Fermi level lies in the band, and its size is rough", "VASP supplied the band edges' small steps from the k-mesh to the true extrema, and the spin–orbit shift"], "caution": "Some of these results are doubtful; see the notes after them.", "electron_barrier_eV": 0.96, "hole_barrier_eV": 0.61, "hse06_band_gap_eV": 1.57, "interface_energy_J_per_m2": -0.85, "interface_energy_with_no_reservoir_J_per_m2": -0.6, "values_are": "means over the cells", "cells_without_a_result": 0, "barrier_standard_error_eV": 0.1, "barrier_standard_error_is": "from the 0.14 eV by which such a contact's cells usually scatter", "chemical_potentials_against_the_elements_eV": {"Al": -0.27, "Sb": -0.27, "Pt": -0.28, "Sn": -0.85}, "cells": [{"contact_face": "(210)", "contact_strains_percent": [2.4, -2.9], "area_angstrom2": 108.0, "formula": "Al59Pt68Sb56Sn21", "electron_barrier_eV": 1.01, "hole_barrier_eV": 0.56, "interface_energy_J_per_m2": -0.7, "rough_electron_barriers_at_the_semiconductors_upper_and_lower_faces_from_the_field_in_its_middle_eV": [0.92, 1.1], "k_mesh": [4, 2, 1], "largest_force_eV_per_angstrom": 0.069, "relaxation_settled": true, "thickest_mixed_layer_angstrom": 4.9, "contact_atoms": 89, "contact_atoms_over_3.6_angstrom_from_the_semiconductors": 35, "structure_from_the_learned_potential": {"lattice_angstrom": [[8.74, 0.0, 0.0], [0.0, 12.361, 0.0], [0.887, 5.25, 43.098]], "species": ["Sn", "Sn", "Sn", "Pt", "Pt", "Sn", "Pt", "Pt", "Sn", "Al", "Al", "Pt", "Sn", "Al", "Pt", "Pt", "Pt", "Al", "Al", "Al", "Al", "Pt", "Pt", "Sb", "Pt", "Pt", "Al", "Sb", "Pt", "Al", "Sb", "Sb", "Pt", "Sb", "Al", "Sb", "Pt", "Pt", "Sb", "Sb", "Al", "Sb", "Al", "Sb", "Sb", "Al", "Al", "Sb", "Al", "Sb", "Sb", "Al", "Sb", "Sb", "Al", "Al", "Al", "Al", "Al", "Al", "Sb", "Sb", "Sb", "Sb", "Al", "Al", "Al", "Al", "Sb", "Sb", "Sb", "Sb", "Al", "Al", "Al", "Al", "Sb", "Sb", "Sb", "Sb", "Al", "Al", "Al", "Al", "Sb", "Sb", "Sb", "Sb", "Al", "Al", "Al", "Al", "Sb", "Sb", "Sb", "Sb", "Al", "Al", "Al", "Al", "Sb", "Sb", "Sb", "Sb", "Sb", "Al", "Sb", "Al", "Al", "Al", "Sb", "Sb", "Sb", "Al", "Sb", "Sb", "Sb", "Sb", "Al", "Sb", "Sb", "Al", "Sb", "Pt", "Pt", "Pt", "Pt", "Pt", "Al", "Pt", "Al", "Al", "Sb", "Sb", "Al", "Pt", "Al", "Al", "Al", "Sb", "Pt", "Al", "Pt", "Pt", "Pt", "Pt", "Pt", "Pt", "Sn", "Sb", "Pt", "Sn", "Al", "Al", "Pt", "Pt", "Sn", "Pt", "Pt", "Sn", "Sn", "Sn", "Pt", "Pt", "Pt", "Pt", "Pt", "Pt", "Pt", "Sn", "Pt", "Sn", "Pt", "Sn", "Pt", "Pt", "Pt", "Pt", "Pt", "Pt", "Pt", "Sn", "Pt", "Sn", "Pt", "Sn", "Pt", "Pt", "Pt", "Pt", "Pt", "Pt", "Pt", "Sn", "Pt", "Sn", "Pt", "Sn", "Pt", "Pt", "Pt", "Pt", "Pt", "Pt"], "cartesian_positions_angstrom": [[0.698, 11.005, -18.04], [0.826, 6.909, -17.93], [0.824, 2.781, -17.854], [5.054, 5.017, -17.958], [4.545, 1.223, -17.179], [6.577, 8.997, -17.509], [4.309, 7.842, -16.876], [7.664, 4.93, -16.909], [7.017, 0.519, -16.688], [5.844, 3.243, -16.251], [2.446, 0.179, -16.188], [2.388, 10.036, -16.195], [2.948, 5.069, -16.216], [5.732, 6.027, -15.76], [2.0, 2.611, -15.425], [1.921, 7.388, -15.451], [0.179, 11.559, -15.29], [8.446, 6.41, -15.043], [8.516, 3.779, -14.867], [0.274, 9.123, -14.942], [4.346, 1.415, -14.691], [6.692, 8.275, -14.956], [4.368, 3.886, -14.292], [4.084, 8.852, -14.37], [6.784, 2.164, -14.13], [3.612, 11.461, -14.061], [0.38, 1.272, -13.996], [7.042, 10.636, -13.477], [5.211, 6.539, -13.329], [1.372, 11.218, -12.997], [2.08, 3.475, -12.82], [1.686, 7.323, -12.68], [8.71, 5.294, -12.702], [6.27, 4.244, -12.508], [7.373, 7.472, -12.57], [3.997, 0.398, -11.798], [0.124, 9.354, -11.651], [1.369, 1.087, -11.666], [7.228, 1.096, -11.6], [4.366, 7.054, -10.929], [6.696, 8.931, -10.192], [0.236, 11.54, -10.133], [2.166, 9.056, -10.101], [4.444, 10.63, -9.909], [8.732, 4.76, -9.923], [1.901, 2.882, -9.905], [6.592, 3.176, -9.824], [4.185, 4.495, -9.601], [4.405, 12.25, -7.713], [2.137, 7.78, -7.691], [6.552, 7.779, -7.705], [8.716, 6.211, -7.669], [6.525, 1.544, -7.653], [2.262, 1.517, -7.616], [4.328, 6.226, -7.576], [0.02, 0.083, -7.564], [2.185, 3.09, -5.463], [2.185, 9.27, -5.463], [6.555, 3.09, -5.463], [6.555, 9.27, -5.463], [0.0, 10.816, -5.463], [0.0, 4.635, -5.463], [4.37, 10.816, -5.463], [4.37, 4.635, -5.463], [4.37, 6.18, -3.278], [4.37, 0.0, -3.278], [0.0, 6.18, -3.278], [0.0, 0.0, -3.278], [2.185, 1.545, -3.278], [2.185, 7.725, -3.278], [6.555, 1.545, -3.278], [6.555, 7.725, -3.278], [6.555, 9.27, -1.092], [6.555, 3.09, -1.092], [2.185, 9.27, -1.092], [2.185, 3.09, -1.092], [4.37, 4.635, -1.092], [4.37, 10.816, -1.092], [0.0, 4.635, -1.092], [0.0, 10.816, -1.092], [0.0, 0.0, 1.092], [0.0, 6.18, 1.092], [4.37, 0.0, 1.092], [4.37, 6.18, 1.092], [6.555, 7.725, 1.092], [6.555, 1.545, 1.092], [2.185, 7.725, 1.092], [2.185, 1.545, 1.092], [2.185, 3.09, 3.278], [2.185, 9.27, 3.278], [6.555, 3.09, 3.278], [6.555, 9.27, 3.278], [0.0, 10.816, 3.278], [0.0, 4.635, 3.278], [4.37, 10.816, 3.278], [4.37, 4.635, 3.278], [4.37, 6.18, 5.463], [4.37, 0.0, 5.463], [0.0, 6.18, 5.463], [0.0, 0.0, 5.463], [2.185, 1.545, 5.463], [2.185, 7.725, 5.463], [6.555, 1.545, 5.463], [6.555, 7.725, 5.463], [8.619, 10.723, 7.458], [6.391, 9.297, 7.558], [0.148, 4.585, 7.613], [2.335, 3.042, 7.652], [2.108, 9.319, 7.671], [6.647, 3.08, 7.674], [4.256, 10.894, 7.729], [4.492, 4.648, 7.791], [6.532, 7.478, 9.469], [0.208, 6.207, 9.743], [8.603, 12.263, 9.922], [6.287, 1.61, 9.969], [2.062, 8.168, 10.116], [2.294, 1.79, 10.17], [4.353, 12.053, 10.206], [3.937, 4.274, 10.746], [7.441, 9.728, 11.071], [4.638, 8.084, 11.3], [8.407, 4.208, 11.52], [5.211, 10.654, 12.06], [5.858, 3.156, 12.204], [2.892, 0.027, 12.383], [0.779, 8.882, 12.529], [7.424, 0.658, 12.495], [2.964, 9.896, 12.633], [4.315, 6.045, 12.684], [1.018, 1.761, 12.738], [0.526, 11.383, 12.787], [1.659, 6.284, 12.939], [6.917, 6.226, 13.212], [4.972, 1.036, 13.392], [0.673, 3.863, 13.968], [4.519, 3.827, 14.241], [7.361, 2.416, 14.327], [4.359, 7.73, 14.518], [6.249, 10.035, 14.485], [2.808, 1.87, 14.711], [2.758, 11.668, 14.789], [2.424, 9.134, 14.993], [0.07, 10.446, 14.984], [2.91, 5.638, 15.168], [6.869, 4.597, 15.348], [6.692, 0.192, 15.306], [6.783, 7.606, 15.524], [0.676, 7.322, 16.166], [0.505, 0.48, 16.171], [4.471, 10.825, 16.348], [1.362, 3.8, 16.464], [5.08, 5.911, 16.482], [4.54, 1.029, 16.393], [4.234, 3.564, 16.722], [4.167, 8.109, 17.143], [2.009, 10.061, 17.589], [2.413, 1.763, 17.882], [2.344, 5.985, 17.899], [6.826, 3.879, 18.007], [6.657, 12.036, 18.04], [6.75, 8.107, 18.16], [5.022, 5.882, 18.948], [0.687, 8.068, 18.875], [4.831, 10.15, 19.033], [0.666, 12.098, 18.719], [5.082, 1.821, 18.783], [0.609, 3.927, 18.962], [7.657, 6.007, 19.748], [3.298, 7.953, 19.83], [7.641, 10.116, 19.727], [3.29, 12.253, 19.799], [7.65, 1.809, 19.685], [3.298, 3.86, 19.687], [1.594, 5.952, 20.647], [5.883, 8.018, 20.762], [1.599, 10.134, 20.67], [5.934, 12.172, 20.776], [1.493, 1.83, 20.688], [5.958, 3.938, 20.776], [4.202, 5.919, 21.687], [8.572, 8.03, 21.596], [4.222, 10.106, 21.704], [8.577, 12.147, 21.518], [4.18, 1.9, 21.553], [8.541, 3.923, 21.627], [6.777, 6.097, 22.602], [2.5, 8.005, 22.455], [6.858, 9.972, 22.5], [2.466, 12.157, 22.474], [6.8, 1.907, 22.544], [2.441, 3.885, 22.436], [0.704, 6.028, 23.354], [5.099, 8.034, 23.59], [0.726, 9.958, 23.444], [5.09, 12.252, 23.449], [0.75, 1.841, 23.509], [5.08, 3.977, 23.606], [3.253, 5.916, 24.36], [7.792, 7.905, 24.636], [3.286, 10.057, 24.288], [7.819, 12.076, 24.12], [3.46, 1.89, 24.302], [7.683, 4.092, 24.305]]}, "structure_relaxed_in_r2scan": {"lattice_angstrom": [[8.74, 0.0, 0.0], [0.0, 12.361, 0.0], [0.801, 5.346, 43.193]], "species": ["Sn", "Sn", "Sn", "Pt", "Pt", "Sn", "Pt", "Pt", "Sn", "Al", "Al", "Pt", "Sn", "Al", "Pt", "Pt", "Pt", "Al", "Al", "Al", "Al", "Pt", "Pt", "Sb", "Pt", "Pt", "Al", "Sb", "Pt", "Al", "Sb", "Sb", "Pt", "Sb", "Al", "Sb", "Pt", "Pt", "Sb", "Sb", "Al", "Sb", "Al", "Sb", "Sb", "Al", "Al", "Sb", "Al", "Sb", "Sb", "Al", "Sb", "Sb", "Al", "Al", "Al", "Al", "Al", "Al", "Sb", "Sb", "Sb", "Sb", "Al", "Al", "Al", "Al", "Sb", "Sb", "Sb", "Sb", "Al", "Al", "Al", "Al", "Sb", "Sb", "Sb", "Sb", "Al", "Al", "Al", "Al", "Sb", "Sb", "Sb", "Sb", "Al", "Al", "Al", "Al", "Sb", "Sb", "Sb", "Sb", "Al", "Al", "Al", "Al", "Sb", "Sb", "Sb", "Sb", "Sb", "Al", "Sb", "Al", "Al", "Al", "Sb", "Sb", "Sb", "Al", "Sb", "Sb", "Sb", "Sb", "Al", "Sb", "Sb", "Al", "Sb", "Pt", "Pt", "Pt", "Pt", "Pt", "Al", "Pt", "Al", "Al", "Sb", "Sb", "Al", "Pt", "Al", "Al", "Al", "Sb", "Pt", "Al", "Pt", "Pt", "Pt", "Pt", "Pt", "Pt", "Sn", "Sb", "Pt", "Sn", "Al", "Al", "Pt", "Pt", "Sn", "Pt", "Pt", "Sn", "Sn", "Sn", "Pt", "Pt", "Pt", "Pt", "Pt", "Pt", "Pt", "Sn", "Pt", "Sn", "Pt", "Sn", "Pt", "Pt", "Pt", "Pt", "Pt", "Pt", "Pt", "Sn", "Pt", "Sn", "Pt", "Sn", "Pt", "Pt", "Pt", "Pt", "Pt", "Pt", "Pt", "Sn", "Pt", "Sn", "Pt", "Sn", "Pt", "Pt", "Pt", "Pt", "Pt", "Pt"], "cartesian_positions_angstrom": [[0.71, 11.045, -18.154], [0.868, 6.803, -17.957], [0.974, 2.687, -17.819], [5.092, 5.011, -17.991], [4.819, 1.008, -17.342], [6.608, 9.024, -17.631], [4.365, 7.907, -16.921], [7.669, 4.953, -16.91], [7.237, 0.503, -16.54], [5.821, 3.209, -16.324], [2.608, 0.209, -16.442], [2.449, 10.013, -16.438], [2.956, 4.995, -16.246], [5.744, 6.055, -15.793], [1.909, 2.496, -15.326], [1.972, 7.361, -15.447], [0.493, 11.619, -15.228], [8.472, 6.425, -15.06], [8.475, 3.785, -14.879], [0.317, 9.146, -15.364], [4.381, 1.332, -14.87], [6.751, 8.313, -15.038], [4.306, 3.756, -14.323], [4.102, 8.964, -14.465], [6.723, 2.183, -14.167], [3.412, 11.491, -14.179], [0.259, 1.295, -13.88], [7.268, 10.558, -13.528], [5.184, 6.667, -13.39], [1.362, 11.18, -12.821], [2.033, 3.486, -12.778], [1.64, 7.343, -12.73], [8.677, 5.318, -12.747], [6.193, 4.331, -12.591], [7.376, 7.505, -12.629], [3.897, 0.349, -11.86], [0.119, 9.319, -11.554], [1.285, 1.101, -11.611], [7.141, 1.118, -11.598], [4.276, 7.08, -10.964], [6.663, 8.945, -10.185], [0.02, 11.568, -10.113], [2.166, 8.942, -10.101], [4.385, 10.614, -9.933], [8.678, 4.79, -9.938], [1.853, 2.922, -9.889], [6.548, 3.194, -9.837], [4.152, 4.506, -9.598], [4.404, 12.251, -7.728], [2.125, 7.762, -7.657], [6.541, 7.788, -7.7], [8.695, 6.203, -7.663], [6.518, 1.563, -7.654], [2.258, 1.526, -7.626], [4.33, 6.236, -7.565], [0.014, 0.108, -7.54], [2.185, 3.09, -5.463], [2.185, 9.27, -5.463], [6.555, 3.09, -5.463], [6.555, 9.27, -5.463], [0.0, 10.816, -5.463], [0.0, 4.635, -5.463], [4.37, 10.816, -5.463], [4.37, 4.635, -5.463], [4.37, 6.18, -3.278], [4.37, 0.0, -3.278], [0.0, 6.18, -3.278], [0.0, 0.0, -3.278], [2.185, 1.545, -3.278], [2.185, 7.725, -3.278], [6.555, 1.545, -3.278], [6.555, 7.725, -3.278], [6.555, 9.27, -1.092], [6.555, 3.09, -1.092], [2.185, 9.27, -1.092], [2.185, 3.09, -1.092], [4.37, 4.635, -1.092], [4.37, 10.816, -1.092], [0.0, 4.635, -1.092], [0.0, 10.816, -1.092], [0.0, 0.0, 1.092], [0.0, 6.18, 1.092], [4.37, 0.0, 1.092], [4.37, 6.18, 1.092], [6.555, 7.725, 1.092], [6.555, 1.545, 1.092], [2.185, 7.725, 1.092], [2.185, 1.545, 1.092], [2.185, 3.09, 3.278], [2.185, 9.27, 3.278], [6.555, 3.09, 3.278], [6.555, 9.27, 3.278], [0.0, 10.816, 3.278], [0.0, 4.635, 3.278], [4.37, 10.816, 3.278], [4.37, 4.635, 3.278], [4.37, 6.18, 5.463], [4.37, 0.0, 5.463], [0.0, 6.18, 5.463], [0.0, 0.0, 5.463], [2.185, 1.545, 5.463], [2.185, 7.725, 5.463], [6.555, 1.545, 5.463], [6.555, 7.725, 5.463], [8.598, 10.659, 7.391], [6.339, 9.302, 7.554], [0.16, 4.57, 7.606], [2.349, 3.022, 7.669], [2.104, 9.286, 7.682], [6.671, 3.047, 7.698], [4.217, 10.915, 7.732], [4.5, 4.615, 7.791], [6.614, 7.52, 9.479], [0.253, 6.201, 9.718], [8.797, 12.098, 9.847], [6.469, 1.418, 9.916], [2.055, 8.163, 10.146], [2.384, 1.924, 10.24], [4.383, 12.061, 10.224], [4.169, 4.263, 10.792], [7.505, 9.712, 11.119], [4.632, 8.153, 11.26], [8.303, 4.4, 11.602], [5.2, 10.597, 12.023], [5.957, 2.912, 12.176], [2.916, 0.038, 12.397], [0.798, 8.885, 12.636], [7.499, 0.582, 12.493], [2.988, 9.916, 12.752], [4.16, 6.16, 12.637], [1.037, 1.746, 12.744], [0.599, 11.365, 12.846], [1.537, 6.29, 13.098], [6.752, 6.263, 13.258], [5.015, 0.969, 13.416], [0.612, 3.804, 13.988], [4.722, 3.824, 14.147], [7.364, 2.352, 14.33], [4.196, 7.691, 14.584], [6.19, 10.046, 14.445], [2.922, 1.98, 14.674], [2.803, 11.807, 14.824], [2.457, 9.316, 15.143], [-0.002, 10.437, 15.004], [3.027, 5.375, 15.094], [6.873, 4.563, 15.359], [6.706, 0.166, 15.304], [6.733, 7.656, 15.526], [0.634, 7.518, 16.133], [0.514, 0.434, 16.207], [4.518, 10.861, 16.387], [1.344, 3.834, 16.474], [5.066, 5.902, 16.438], [4.587, 1.053, 16.372], [4.374, 3.519, 16.742], [4.214, 8.094, 17.125], [2.097, 10.108, 17.774], [2.42, 1.812, 17.892], [2.264, 6.141, 17.759], [6.825, 3.858, 18.024], [6.621, 11.992, 18.037], [6.772, 8.101, 18.172], [4.974, 5.841, 18.902], [0.671, 8.136, 18.988], [4.711, 10.164, 19.08], [0.638, 12.134, 18.74], [5.074, 1.757, 18.789], [0.573, 4.004, 18.946], [7.61, 6.062, 19.809], [3.296, 7.914, 19.814], [7.582, 10.139, 19.751], [3.234, 12.319, 19.843], [7.629, 1.822, 19.703], [3.266, 3.864, 19.665], [1.609, 5.929, 20.613], [5.828, 8.097, 20.776], [1.57, 10.22, 20.759], [5.898, 12.214, 20.778], [1.432, 1.92, 20.742], [5.933, 3.96, 20.748], [4.236, 5.962, 21.686], [8.558, 8.087, 21.654], [4.198, 10.172, 21.767], [8.543, 12.182, 21.534], [4.153, 1.952, 21.573], [8.5, 4.004, 21.695], [6.776, 6.236, 22.628], [2.473, 8.057, 22.394], [6.85, 10.012, 22.536], [2.418, 12.205, 22.527], [6.784, 2.003, 22.552], [2.476, 3.933, 22.471], [0.718, 6.066, 23.318], [5.115, 8.093, 23.714], [0.699, 9.981, 23.547], [5.081, 12.296, 23.469], [0.718, 1.917, 23.553], [5.038, 3.955, 23.666], [3.287, 6.034, 24.295], [7.899, 7.938, 24.773], [3.256, 10.034, 24.347], [7.772, 12.147, 24.127], [3.396, 1.835, 24.322], [7.57, 4.313, 24.454]]}}, {"contact_face": "(110)", "contact_strains_percent": [-6.0, -6.0], "area_angstrom2": 81.0, "formula": "Al38Pt56Sb34Sn16", "electron_barrier_eV": 0.92, "hole_barrier_eV": 0.66, "interface_energy_J_per_m2": -1.0, "rough_electron_barriers_at_the_semiconductors_upper_and_lower_faces_from_the_field_in_its_middle_eV": [1.06, 0.77], "depth_of_the_deepest_atom_whose_bonding_differs_from_the_bulks_angstrom": 4.5, "k_mesh": [4, 4, 1], "largest_force_eV_per_angstrom": 0.029, "relaxation_settled": true, "thickest_mixed_layer_angstrom": 5.7, "contact_atoms": 72, "contact_atoms_over_3.6_angstrom_from_the_semiconductors": 32, "structure_from_the_learned_potential": {"lattice_angstrom": [[4.37, 6.18, 0.0], [-8.74, 6.18, 0.0], [-3.824, 0.865, 39.096]], "species": ["Pt", "Pt", "Pt", "Pt", "Pt", "Pt", "Pt", "Pt", "Pt", "Sn", "Pt", "Pt", "Sn", "Pt", "Sn", "Sn", "Al", "Al", "Al", "Pt", "Al", "Pt", "Pt", "Pt", "Pt", "Pt", "Pt", "Pt", "Al", "Al", "Sb", "Sb", "Sb", "Sb", "Sb", "Sb", "Sb", "Al", "Al", "Al", "Al", "Al", "Al", "Sb", "Sb", "Sb", "Al", "Al", "Al", "Sb", "Sb", "Sb", "Al", "Al", "Al", "Sb", "Sb", "Sb", "Al", "Al", "Al", "Sb", "Sb", "Sb", "Al", "Al", "Al", "Sb", "Sb", "Sb", "Al", "Al", "Al", "Sb", "Sb", "Sb", "Sb", "Al", "Sb", "Al", "Sb", "Al", "Sb", "Sb", "Al", "Sb", "Pt", "Pt", "Pt", "Al", "Al", "Pt", "Sb", "Pt", "Pt", "Pt", "Al", "Al", "Sb", "Al", "Pt", "Al", "Pt", "Pt", "Pt", "Sb", "Pt", "Sn", "Pt", "Sn", "Sn", "Al", "Sn", "Pt", "Pt", "Pt", "Pt", "Pt", "Pt", "Pt", "Pt", "Pt", "Pt", "Pt", "Sn", "Sn", "Sn", "Sn", "Pt", "Pt", "Pt", "Pt", "Pt", "Pt", "Pt", "Pt", "Pt", "Pt", "Pt", "Pt", "Sn", "Sn", "Sn", "Sn"], "cartesian_positions_angstrom": [[-0.756, 1.757, -16.107], [-0.92, 6.541, -15.897], [-5.076, 4.856, -15.801], [-7.34, 6.303, -15.773], [1.249, 4.966, -15.814], [-5.274, 9.638, -15.486], [-3.115, 8.094, -15.562], [-2.842, 3.267, -15.628], [-0.813, 8.86, -14.21], [-5.352, 7.194, -14.202], [3.525, 5.979, -14.166], [-2.988, 5.641, -14.122], [1.233, 7.186, -14.155], [1.04, 2.333, -14.12], [-0.768, 4.226, -14.134], [-3.052, 10.521, -13.889], [-2.65, 7.828, -13.029], [2.637, 3.953, -12.987], [-4.46, 4.348, -12.633], [-0.706, 6.411, -12.393], [0.171, 0.901, -12.222], [-4.437, 6.669, -11.664], [2.115, 6.142, -11.628], [0.607, 3.286, -11.561], [-4.088, 9.317, -11.487], [-6.862, 5.497, -11.35], [-0.19, 8.699, -10.978], [-2.439, 4.851, -10.891], [-6.266, 8.062, -10.641], [-2.34, 7.474, -10.377], [-1.879, 2.344, -10.41], [0.125, 5.313, -10.022], [-4.719, 11.326, -10.003], [-4.816, 4.756, -9.678], [-6.556, 7.871, -7.802], [-2.256, 7.735, -7.684], [-2.128, 1.566, -7.597], [-8.671, 6.256, -7.57], [-0.014, 6.32, -7.515], [-4.466, 6.282, -7.466], [-2.185, 9.27, -5.463], [-6.555, 9.27, -5.463], [-2.185, 3.09, -5.463], [-4.37, 4.635, -5.463], [-4.37, 10.816, -5.463], [0.0, 4.635, -5.463], [-4.37, 6.18, -3.278], [-4.37, 12.361, -3.278], [0.0, 6.18, -3.278], [-2.185, 7.725, -3.278], [-6.555, 7.725, -3.278], [2.185, 7.725, -3.278], [-2.185, 9.27, -1.092], [-6.555, 9.27, -1.092], [-2.185, 3.09, -1.092], [-4.37, 4.635, -1.092], [-4.37, 10.816, -1.092], [0.0, 4.635, -1.092], [-4.37, 6.18, 1.092], [-8.74, 6.18, 1.092], [0.0, 6.18, 1.092], [-2.185, 7.725, 1.092], [-6.555, 7.725, 1.092], [2.185, 7.725, 1.092], [-2.185, 9.27, 3.278], [-6.555, 9.27, 3.278], [-2.185, 3.09, 3.278], [-4.37, 4.635, 3.278], [-4.37, 10.816, 3.278], [0.0, 4.635, 3.278], [-4.37, 6.18, 5.463], [-8.74, 6.18, 5.463], [0.0, 6.18, 5.463], [-2.185, 7.725, 5.463], [-6.555, 7.725, 5.463], [2.185, 7.725, 5.463], [-0.069, 4.438, 7.51], [-2.342, 3.069, 7.552], [-4.262, 10.926, 7.624], [-2.223, 9.244, 7.638], [-4.43, 4.646, 7.777], [-6.424, 9.312, 7.907], [1.227, 7.367, 9.32], [0.566, 1.002, 9.496], [-1.005, 5.858, 9.689], [-3.291, 7.891, 9.792], [1.295, 4.732, 9.938], [-5.913, 8.47, 10.172], [-3.402, 5.179, 10.204], [-5.052, 10.75, 10.473], [-5.441, 6.172, 11.046], [2.837, 6.927, 11.4], [-3.464, 2.873, 11.703], [-1.514, 7.577, 11.764], [-1.137, 4.58, 11.739], [-7.744, 5.764, 11.757], [-2.424, 9.743, 12.114], [1.006, 5.558, 12.446], [0.082, 2.48, 12.812], [-3.16, 5.952, 12.807], [-5.539, 6.505, 13.523], [3.626, 6.004, 13.756], [-2.469, 3.787, 14.079], [-0.913, 6.172, 14.138], [-3.134, 10.622, 14.254], [-5.356, 9.108, 14.281], [1.655, 4.916, 14.756], [1.038, 7.671, 15.009], [-0.598, 1.802, 15.294], [-2.335, 8.136, 15.306], [-4.545, 4.831, 15.348], [-7.189, 6.638, 15.786], [-0.666, 4.407, 16.302], [-4.852, 11.585, 16.444], [-4.888, 7.522, 16.338], [1.6, 2.897, 16.775], [-2.688, 5.963, 16.984], [-2.38, 10.427, 16.898], [-0.242, 8.768, 17.112], [2.041, 7.211, 17.362], [-6.828, 6.627, 18.351], [-2.363, 3.538, 18.511], [-4.685, 9.515, 18.276], [-0.295, 6.371, 18.53], [-4.646, 5.026, 18.62], [-0.212, 1.94, 18.622], [-2.463, 8.075, 18.662], [1.948, 4.906, 18.646], [-2.422, 5.726, 20.216], [-6.777, 8.809, 20.183], [-0.305, 8.905, 20.062], [-4.691, 12.006, 20.076], [-4.629, 7.298, 20.046], [-0.233, 4.166, 20.182], [-2.538, 10.467, 19.965], [1.852, 7.361, 20.24], [-4.741, 5.037, 21.649], [-0.265, 1.94, 21.833], [-2.516, 8.157, 21.643], [1.898, 4.937, 21.786], [-2.411, 3.496, 21.791], [-6.872, 6.542, 21.743], [-0.302, 6.478, 21.724], [-4.629, 9.69, 21.692]]}, "structure_relaxed_in_r2scan": {"lattice_angstrom": [[4.37, 6.18, 0.0], [-8.74, 6.18, 0.0], [-3.695, 0.754, 39.235]], "species": ["Pt", "Pt", "Pt", "Pt", "Pt", "Pt", "Pt", "Pt", "Pt", "Sn", "Pt", "Pt", "Sn", "Pt", "Sn", "Sn", "Al", "Al", "Al", "Pt", "Al", "Pt", "Pt", "Pt", "Pt", "Pt", "Pt", "Pt", "Al", "Al", "Sb", "Sb", "Sb", "Sb", "Sb", "Sb", "Sb", "Al", "Al", "Al", "Al", "Al", "Al", "Sb", "Sb", "Sb", "Al", "Al", "Al", "Sb", "Sb", "Sb", "Al", "Al", "Al", "Sb", "Sb", "Sb", "Al", "Al", "Al", "Sb", "Sb", "Sb", "Al", "Al", "Al", "Sb", "Sb", "Sb", "Al", "Al", "Al", "Sb", "Sb", "Sb", "Sb", "Al", "Sb", "Al", "Sb", "Al", "Sb", "Sb", "Al", "Sb", "Pt", "Pt", "Pt", "Al", "Al", "Pt", "Sb", "Pt", "Pt", "Pt", "Al", "Al", "Sb", "Al", "Pt", "Al", "Pt", "Pt", "Pt", "Sb", "Pt", "Sn", "Pt", "Sn", "Sn", "Al", "Sn", "Pt", "Pt", "Pt", "Pt", "Pt", "Pt", "Pt", "Pt", "Pt", "Pt", "Pt", "Sn", "Sn", "Sn", "Sn", "Pt", "Pt", "Pt", "Pt", "Pt", "Pt", "Pt", "Pt", "Pt", "Pt", "Pt", "Pt", "Sn", "Sn", "Sn", "Sn"], "cartesian_positions_angstrom": [[-0.826, 1.785, -15.915], [-1.199, 6.72, -16.033], [-5.158, 4.86, -15.772], [-7.401, 6.341, -15.704], [0.967, 5.137, -15.837], [-5.574, 9.711, -15.91], [-3.387, 8.29, -15.479], [-2.946, 3.302, -15.593], [-0.916, 8.86, -14.144], [-5.432, 7.207, -14.134], [3.32, 5.721, -14.237], [-3.066, 5.708, -14.129], [1.152, 7.224, -14.156], [1.185, 2.586, -14.125], [-0.866, 4.248, -14.138], [-3.141, 10.559, -13.87], [-2.792, 7.885, -12.995], [2.549, 4.048, -12.638], [-4.481, 4.376, -12.611], [-0.858, 6.414, -12.407], [0.178, 0.879, -12.553], [-4.468, 6.69, -11.573], [2.124, 6.441, -11.687], [0.498, 3.15, -11.496], [-4.179, 9.337, -11.409], [-6.902, 5.55, -11.445], [-0.002, 8.599, -11.047], [-2.553, 4.892, -10.743], [-6.334, 8.03, -10.593], [-2.287, 7.465, -10.381], [-1.82, 2.47, -10.222], [0.141, 5.34, -10.114], [-4.77, 11.462, -10.09], [-5.002, 4.616, -9.682], [-6.52, 7.822, -7.778], [-2.256, 7.738, -7.659], [-2.141, 1.489, -7.535], [-8.643, 6.223, -7.586], [-0.056, 6.268, -7.571], [-4.41, 6.199, -7.549], [-2.185, 9.27, -5.463], [-6.555, 9.27, -5.463], [-2.185, 3.09, -5.463], [-4.37, 4.635, -5.463], [-4.37, 10.816, -5.463], [0.0, 4.635, -5.463], [-4.37, 6.18, -3.278], [-4.37, 12.361, -3.278], [0.0, 6.18, -3.278], [-2.185, 7.725, -3.278], [-6.555, 7.725, -3.278], [2.185, 7.725, -3.278], [-2.185, 9.27, -1.092], [-6.555, 9.27, -1.092], [-2.185, 3.09, -1.092], [-4.37, 4.635, -1.092], [-4.37, 10.816, -1.092], [0.0, 4.635, -1.092], [-4.37, 6.18, 1.092], [-8.74, 6.18, 1.092], [0.0, 6.18, 1.092], [-2.185, 7.725, 1.092], [-6.555, 7.725, 1.092], [2.185, 7.725, 1.092], [-2.185, 9.27, 3.278], [-6.555, 9.27, 3.278], [-2.185, 3.09, 3.278], [-4.37, 4.635, 3.278], [-4.37, 10.816, 3.278], [0.0, 4.635, 3.278], [-4.37, 6.18, 5.463], [-8.74, 6.18, 5.463], [0.0, 6.18, 5.463], [-2.185, 7.725, 5.463], [-6.555, 7.725, 5.463], [2.185, 7.725, 5.463], [-0.109, 4.464, 7.559], [-2.354, 3.056, 7.569], [-4.269, 10.894, 7.586], [-2.219, 9.213, 7.663], [-4.463, 4.627, 7.73], [-6.459, 9.363, 7.91], [1.248, 7.361, 9.318], [0.62, 0.808, 9.554], [-0.987, 5.941, 9.722], [-3.224, 7.828, 9.814], [1.269, 4.612, 10.046], [-5.846, 8.378, 10.07], [-3.423, 5.092, 10.151], [-5.145, 10.63, 10.671], [-5.452, 6.098, 11.086], [2.802, 6.847, 11.452], [-3.486, 2.858, 11.683], [-1.499, 7.543, 11.852], [-1.159, 4.675, 11.764], [-7.774, 5.645, 11.835], [-2.47, 9.65, 12.182], [1.017, 5.507, 12.556], [-0.084, 2.48, 12.818], [-3.17, 5.919, 12.831], [-5.531, 6.404, 13.562], [3.639, 5.987, 13.836], [-2.429, 3.754, 14.06], [-0.912, 6.158, 14.215], [-3.19, 10.552, 14.299], [-5.412, 9.028, 14.237], [1.717, 4.914, 14.886], [1.061, 7.66, 15.018], [-0.587, 1.757, 15.354], [-2.341, 8.084, 15.371], [-4.483, 4.778, 15.414], [-7.144, 6.6, 15.719], [-0.656, 4.351, 16.309], [-4.732, 11.602, 16.579], [-4.875, 7.498, 16.337], [1.614, 2.827, 16.802], [-2.652, 5.917, 17.035], [-2.343, 10.34, 16.918], [-0.192, 8.713, 17.154], [2.039, 7.133, 17.382], [-6.825, 6.553, 18.337], [-2.348, 3.497, 18.562], [-4.685, 9.48, 18.286], [-0.313, 6.355, 18.612], [-4.626, 5.023, 18.668], [-0.185, 1.936, 18.638], [-2.495, 8.029, 18.706], [1.871, 4.8, 18.651], [-2.398, 5.674, 20.325], [-6.763, 8.733, 20.272], [-0.37, 8.91, 20.083], [-4.775, 11.975, 20.012], [-4.602, 7.242, 20.144], [-0.208, 4.105, 20.294], [-2.585, 10.47, 20.022], [1.805, 7.338, 20.268], [-4.738, 4.943, 21.778], [-0.275, 1.808, 21.905], [-2.462, 8.129, 21.774], [1.948, 4.915, 21.882], [-2.512, 3.372, 21.801], [-6.901, 6.435, 21.776], [-0.263, 6.514, 21.816], [-4.597, 9.678, 21.724]]}}], "notes_on_the_results": {"notes": ["in all of its cells the two crystals have mixed, so the interface isn't abrupt: the barrier there is that of the mixed layer found, and not of the contact's own crystal and face, and the interface energy includes the heat of that reaction, as far as this thin cell and short search let it go", "the search could add or remove atoms at the chemical potentials given, as if from a reservoir, and the interface energy includes what that gained; had the two crystals been their only source, with pure elements left over, the same cells would give −0.60 J/m², or less if those elements reacted in turn"]}, "run_times": ["structure search with the learned potential PET-MAD, 2 runs (144 to 204 atoms): 690 to 1,017 s each on 16 vCPUs (AMD EPYC).", "r²SCAN relaxation in our DFT code (204 atoms): 290 s on 60 vCPUs (AMD EPYC).", "r²SCAN single point in our DFT code (204 atoms): 311 s on 60 vCPUs (AMD EPYC).", "r²SCAN relaxation in our DFT code (144 atoms): 662 s on 16 vCPUs (AMD EPYC).", "r²SCAN single point in our DFT code (144 atoms): 176 s on 60 vCPUs (Intel Xeon)."]}